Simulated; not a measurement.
{"formula": "C26H36N2O2", "space_group": "P-1", "property": "electric field gradients and quadrupole couplings", "method": {"name": "r²SCAN+rVV10", "program": "dft", "known_error": "In our tests on 74 crystals, 83 quadrupole couplings of various elements lay typically 10% from the measured ones, and within 25% four times in five, though small ones can be far off."}, "notes": ["The gradients are for atoms at rest. Vzz is the tensor's principal value of largest size. A coupling is the size of eQVzz/h, for the isotope's tabulated quadrupole moment Q (Stone, IAEA, INDC(NDS)-0833, 2021). A site's number counts its element's sites in the structure's order.", "Our tests had no ²H, and no ¹⁴N in a molecule. Where water or a CH₃, NH₃ or NH₄ group turns, a measured coupling is an average, and can be far smaller.", "The remaining notes are on the crystal's structure and ground state.", "In a crystal of molecules, the gap in r²SCAN+rVV10 was typically 35 to 45% narrower than by G₀W₀ in our tests."], "caution": "Some of these results are doubtful; see the notes after them.", "structure": {"cell": {"a": 5.228, "b": 7.395, "c": 13.481, "alpha": 84.51, "beta": 82.65, "gamma": 84.83}, "sites": [["C", "2i", 0.0161, 0.265, 0.4689], ["C", "2i", 0.0227, 0.9336, 0.5461], ["C", "2i", 0.057, 0.9531, 0.2839], ["C", "2i", 0.1462, 0.4746, 0.7834], ["C", "2i", 0.226, 0.8715, 0.1097], ["C", "2i", 0.2566, 0.8597, 0.211], ["C", "2i", 0.2972, 0.2857, 0.425], ["C", "2i", 0.3213, 0.1783, 0.3334], ["C", "2i", 0.3591, 0.3482, 0.8216], ["C", "2i", 0.3563, 0.7914, 0.9324], ["C", "2i", 0.3965, 0.3306, 0.9229], ["C", "2i", 0.3969, 0.777, 0.0411], ["C", "2i", 0.4653, 0.7485, 0.2451], ["H", "2i", -0.0092, 0.5017, 0.8436], ["H", "2i", 0.0237, 0.7043, 0.4529], ["H", "2i", 0.0496, 0.9345, 0.7572], ["H", "2i", 0.0853, 0.1425, 0.6833], ["H", "2i", 0.0636, 0.4199, 0.7234], ["H", "2i", 0.0632, 0.9563, 0.0838], ["H", "2i", 0.1139, 0.6422, 0.5735], ["H", "2i", 0.2184, 0.9476, 0.564], ["H", "2i", 0.167, 0.7472, 0.9233], ["H", "2i", 0.2195, 0.6051, 0.7523], ["H", "2i", 0.2377, 0.2607, 0.2714], ["H", "2i", 0.2607, 0.4056, 0.9751], ["H", "2i", 0.343, 0.4269, 0.4064], ["H", "2i", 0.3645, 0.9316, 0.899], ["H", "2i", 0.3806, 0.832, 0.3743], ["H", "2i", 0.4269, 0.2236, 0.4784], ["H", "2i", 0.5029, 0.7059, 0.8895], ["H", "2i", 0.52, 0.1325, 0.3055], ["O", "2i", 0.5012, 0.2692, 0.6557], ["N", "2i", 0.1691, 0.0198, 0.3666]], "relaxed_in": "r²SCAN+rVV10", "starting_structure": "a measured one from the Crystallography Open Database"}, "values": {"sites": {"C1": {"Vzz_1e21_V_per_m2": 0.73, "asymmetry": 0.72}, "C2": {"Vzz_1e21_V_per_m2": 2.44, "asymmetry": 0.15}, "C3": {"Vzz_1e21_V_per_m2": 2.36, "asymmetry": 0.46}, "C4": {"Vzz_1e21_V_per_m2": 0.61, "asymmetry": 0.78}, "C5": {"Vzz_1e21_V_per_m2": 2.33, "asymmetry": 0.26}, "C6": {"Vzz_1e21_V_per_m2": 1.68, "asymmetry": 0.73}, "C7": {"Vzz_1e21_V_per_m2": 0.81, "asymmetry": 0.85}, "C8": {"Vzz_1e21_V_per_m2": 2.54, "asymmetry": 0.03}, "C9": {"Vzz_1e21_V_per_m2": 2.01, "asymmetry": 0.51}, "C10": {"Vzz_1e21_V_per_m2": 0.6, "asymmetry": 0.64}, "C11": {"Vzz_1e21_V_per_m2": 2.35, "asymmetry": 0.35}, "C12": {"Vzz_1e21_V_per_m2": 2.37, "asymmetry": 0.41}, "C13": {"Vzz_1e21_V_per_m2": -3.15, "asymmetry": 0.25}, "H1": {"Vzz_1e21_V_per_m2": 2.81, "asymmetry": 0.04, "isotope": "2H", "quadrupole_coupling_size_MHz": 0.194, "highest_NQR_line_MHz": 0.147}, "H2": {"Vzz_1e21_V_per_m2": 2.82, "asymmetry": 0.02, "isotope": "2H", "quadrupole_coupling_size_MHz": 0.195, "highest_NQR_line_MHz": 0.147}, "H3": {"Vzz_1e21_V_per_m2": 2.58, "asymmetry": 0.06, "isotope": "2H", "quadrupole_coupling_size_MHz": 0.179, "highest_NQR_line_MHz": 0.137}, "H4": {"Vzz_1e21_V_per_m2": 2.59, "asymmetry": 0.05, "isotope": "2H", "quadrupole_coupling_size_MHz": 0.179, "highest_NQR_line_MHz": 0.136}, "H5": {"Vzz_1e21_V_per_m2": 2.84, "asymmetry": 0.04, "isotope": "2H", "quadrupole_coupling_size_MHz": 0.196, "highest_NQR_line_MHz": 0.149}, "H6": {"Vzz_1e21_V_per_m2": 2.88, "asymmetry": 0.09, "isotope": "2H", "quadrupole_coupling_size_MHz": 0.199, "highest_NQR_line_MHz": 0.154}, "H7": {"Vzz_1e21_V_per_m2": 2.73, "asymmetry": 0.02, "isotope": "2H", "quadrupole_coupling_size_MHz": 0.188, "highest_NQR_line_MHz": 0.142}, "H8": {"Vzz_1e21_V_per_m2": 2.64, "asymmetry": 0.04, "isotope": "2H", "quadrupole_coupling_size_MHz": 0.183, "highest_NQR_line_MHz": 0.139}, "H9": {"Vzz_1e21_V_per_m2": 2.79, "asymmetry": 0.02, "isotope": "2H", "quadrupole_coupling_size_MHz": 0.193, "highest_NQR_line_MHz": 0.146}, "H10": {"Vzz_1e21_V_per_m2": 2.78, "asymmetry": 0.03, "isotope": "2H", "quadrupole_coupling_size_MHz": 0.192, "highest_NQR_line_MHz": 0.146}, "H11": {"Vzz_1e21_V_per_m2": 2.62, "asymmetry": 0.05, "isotope": "2H", "quadrupole_coupling_size_MHz": 0.181, "highest_NQR_line_MHz": 0.138}, "H12": {"Vzz_1e21_V_per_m2": 2.87, "asymmetry": 0.08, "isotope": "2H", "quadrupole_coupling_size_MHz": 0.198, "highest_NQR_line_MHz": 0.153}, "H13": {"Vzz_1e21_V_per_m2": 2.71, "asymmetry": 0.01, "isotope": "2H", "quadrupole_coupling_size_MHz": 0.187, "highest_NQR_line_MHz": 0.141}, "H14": {"Vzz_1e21_V_per_m2": 2.76, "asymmetry": 0.02, "isotope": "2H", "quadrupole_coupling_size_MHz": 0.19, "highest_NQR_line_MHz": 0.144}, "H15": {"Vzz_1e21_V_per_m2": 2.39, "asymmetry": 0.2, "isotope": "2H", "quadrupole_coupling_size_MHz": 0.165, "highest_NQR_line_MHz": 0.132}, "H16": {"Vzz_1e21_V_per_m2": 2.79, "asymmetry": 0.02, "isotope": "2H", "quadrupole_coupling_size_MHz": 0.193, "highest_NQR_line_MHz": 0.145}, "H17": {"Vzz_1e21_V_per_m2": 2.82, "asymmetry": 0.04, "isotope": "2H", "quadrupole_coupling_size_MHz": 0.195, "highest_NQR_line_MHz": 0.148}, "H18": {"Vzz_1e21_V_per_m2": 2.73, "asymmetry": 0.05, "isotope": "2H", "quadrupole_coupling_size_MHz": 0.189, "highest_NQR_line_MHz": 0.144}, "O": {"Vzz_1e21_V_per_m2": 14.0, "asymmetry": 0.71, "isotope": "17O", "quadrupole_coupling_size_MHz": 8.65, "highest_NQR_line_MHz": 2.4}, "N": {"Vzz_1e21_V_per_m2": -10.5, "asymmetry": 0.04, "Vzz_axis": "at 73° to its shortest bond (to C)", "isotope": "14N", "quadrupole_coupling_size_MHz": 5.18, "highest_NQR_line_MHz": 3.94}}}, "ground_state": {"method": "r²SCAN+rVV10", "program": "dft", "energy_above_hull_meV_per_atom": 119, "magnetic_order": "none"}, "notes_on_the_results": {"notes": ["By Löwdin's projections, N's p orbital along the axis of Vzz holds 1.64 electrons, and the two across it 1.14 each on average. These counts move charge from anions to cations, so they compare only between sites with like neighbours, and to about 0.03 electron. In our tests such counts followed large changes of a gradient, but not always those of about 10%.", "Where the asymmetry is near 1, Vzz's sign and axis say little.", "The remaining notes are on the crystal's structure and ground state.", "Its volume ends 6% smaller than in the measured structure from which it began. The calculation leaves out thermal and zero-point expansion."]}, "run_times": {"this_property": ["r²SCAN+rVV10 single point with electric field gradients (66 atoms, 84 k-points): 23 s on 16 vCPUs (AMD EPYC).", "r²SCAN+rVV10 single point (66 atoms, 84 k-points): 35 s on 16 vCPUs (AMD EPYC).", "Together these used 15 vCPU-minutes."]}}